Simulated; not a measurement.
{"material": "Pmmn Ag₃Sn(100) on P-3m1 HfTe₂(0001)", "family": "joints between two conductors", "design": {"substrate": "HfTe2", "film": "Ag3Sn", "fit": 1}, "method": "One abrupt interface between two stoichiometric slabs in vacuum, at 0 K, with the film strained to the substrate. Indices are on the axes of each space group's standard setting. Each crystal was relaxed beforehand in r²SCAN+rVV10 in VASP. The learned potential PET-MAD ranked its faces and endings, and with D3 chose the arrangement, and but for magnetic metals and some other magnets set the film's thinning and inner displacements and each slab's far face, which DFT holds as they are. r²SCAN+rVV10 in our DFT code (PAW, 480 eV, dipole correction) relaxed up to 6 Å on each side of the interface, and the same atoms of each slab alone, for up to three pairs of endings. The values are those of the pair with the highest work of separation less the cost of its two cuts, which is the potential's less what the bare slabs gain in DFT.", "check_against_measurements": {"summary": "The works were compared with published values for 30 pairs. The 6 pairs of solid elements, whose values rest on estimated surface energies, were 0.27 J/m² off (root mean square), but the 24 of a metal on a carbide, nitride or boride, mostly measured as liquid drops and then raised by 28% (the median by which the solid metals' calculated surface energies exceed their liquids' measured surface tensions), were 1.3 J/m² too high on average, and their differences hardly beat predicting none (1.15 against 1.26 J/m²). The work functions of 41 faces, nearly all of elements, were 0.31 eV off, and 0.11 eV too low on average. Works between other compounds, and the distance, are unchecked. About a fifth of the library was added after this comparison: most of its magnets, ordered alloys and semimetals, every crystal of over 24 atoms, and those with Pr, Nd or a noble gas.", "properties": {"work of separation": {"bar": "missed, with an error in a change of 1.18 J/m², against a bar of 0.45 and 1.44 for predicting no change", "least_change_taken_as_resolved": "1.45 J/m²"}, "contact potential": {"bar": "missed, with an error in a change of 0.41 eV, against a bar of 0.30 and 0.82 for predicting no change", "least_change_taken_as_resolved": "0.45 eV"}}}, "warnings": ["Nothing tests how far the two crystals would react in time, or whether this interface could be grown. Other faces, endings or oxygen contents can give very different values."], "caution": "Some of these results are doubtful; see the notes after them.", "substrate": {"formula": "HfTe2", "space_group": "P-3m1", "lattice_lengths_A": [3.964, 3.964, 6.768], "face": "(0001)", "cells_in_the_ending": 1, "outer_planes_before_relaxing": "Te, Hf at 1.7 Å", "on_the_relaxed_bare_face": "each element's outermost atom lies at a depth of 0.0 Å for Te and 1.8 Å for Hf", "bare_work_function_eV": 4.85}, "film": {"formula": "Ag3Sn", "space_group": "Pmmn", "lattice_lengths_A": [4.764, 6.022, 5.165], "face": "(100)", "cells_in_the_ending": 1, "outer_planes_before_relaxing": "Ag₃Sn, Ag₃Sn at 2.4 Å", "on_the_relaxed_bare_face": "each element's outermost atom lies at a depth of 0.0 Å for Sn and 0.1 Å for Ag", "note": "The lattice lengths are the unstrained crystal's, and the bare levels the strained film's.", "bare_work_function_eV": 4.57}, "fit": "4 cells of Ag₃Sn(100) on 9 of HfTe₂(0001), with [010] along [11-20], in 122.5 Å² and 134 atoms; the film is strained by −0.3% and −1.2% in the plane and +1.1% along its normal", "values": {"work_of_separation_J_per_m2": 0.51, "shortest_distance_across_A": 3.03, "contact_potential_eV": -0.29}, "standard_errors": {}, "definitions": {"work_of_separation_J_per_m2": "The energy to part the interface into two relaxed slabs, with the film still strained.", "shortest_distance_across_A": "The shortest distance between an atom of the substrate and one of the film.", "contact_potential_eV": "The film's work function less the substrate's, on the bare faces that join."}, "search": ["the learned potential PET-MAD, with D3's dispersion, relaxed 32 placings, and has a work of separation of 0.67 J/m² for this one", "HfTe₂ ends, before relaxing and in one cell of its face, in Te, Hf at 1.7 Å", "Ag₃Sn ends, before relaxing and in one cell of its face, in Ag₃Sn, Ag₃Sn at 2.4 Å"], "other_endings": [], "bonding": "shortest distance across 3.03 Å (Ag–Te, the film's atom first); contacts within 1.17 times their covalent radii and 0.7 Å of both atoms' shortest: Ag–Te 4.9 per nm² at 3.03–3.09 Å, Sn–Te 0.8 per nm² at 3.03 Å", "structure": {"cell_A": [[11.892, 0.0, 0.0], [-5.946, 10.299, 0.0], [0.0, 0.0, 38.4]], "symbols": "Te Hf Te Te Hf Te Te Hf Te Te Hf Te Te Hf Te Te Hf Te Te Hf Te Te Hf Te Te Hf Te Te Hf Te Te Hf Te Te Hf Te Te Hf Te Te Hf Te Te Hf Te Te Hf Te Te Hf Te Te Hf Te Ag Ag Ag Sn Ag Ag Ag Sn Ag Ag Ag Sn Ag Ag Ag Sn Ag Ag Ag Sn Ag Ag Ag Sn Ag Ag Ag Sn Ag Ag Ag Sn Ag Ag Ag Sn Ag Ag Ag Sn Ag Ag Ag Sn Ag Ag Ag Sn Ag Ag Ag Sn Ag Ag Ag Sn Ag Ag Ag Sn Ag Ag Ag Sn Ag Ag Ag Sn Ag Ag Ag Sn Ag Ag Ag Sn Ag Ag Ag Sn", "substrate_atoms": 54, "positions_from_the_learned_potential_A": [[1.98, 1.14, 7.65], [5.94, 10.29, 9.4], [-0.0, 2.29, 11.15], [1.98, 1.2, 14.42], [11.87, 0.03, 16.1], [0.01, 2.26, 17.98], [-0.0, 4.57, 7.65], [9.91, 3.42, 9.4], [-1.99, 5.72, 11.15], [-0.01, 4.57, 14.47], [-1.98, 3.43, 16.23], [-1.98, 5.77, 17.97], [-1.99, 8.01, 7.65], [7.92, 6.86, 9.4], [-3.97, 9.15, 11.15], [-1.97, 8.0, 14.41], [7.93, 6.82, 16.12], [-3.95, 9.17, 17.76], [5.94, 1.14, 7.65], [-1.99, 10.29, 9.4], [3.96, 2.29, 11.15], [5.99, 1.18, 14.43], [4.0, 0.03, 16.09], [3.96, 2.26, 17.97], [3.96, 4.57, 7.65], [1.98, 3.42, 9.4], [1.98, 5.72, 11.15], [3.98, 4.57, 14.47], [1.98, 3.45, 16.21], [1.98, 5.76, 17.96], [1.98, 8.01, 7.65], [-0.0, 6.86, 9.4], [-0.0, 9.15, 11.15], [1.99, 8.01, 14.43], [0.0, 6.87, 16.16], [-0.04, 9.17, 17.93], [9.91, 1.14, 7.65], [1.98, 10.29, 9.4], [7.92, 2.29, 11.15], [9.88, 1.18, 14.43], [1.99, 10.27, 16.18], [7.93, 2.26, 17.97], [7.92, 4.57, 7.65], [5.94, 3.42, 9.4], [5.94, 5.72, 11.15], [7.93, 4.53, 14.45], [5.95, 3.43, 16.23], [5.96, 5.76, 17.98], [5.94, 8.01, 7.65], [3.96, 6.86, 9.4], [3.96, 9.15, 11.15], [5.94, 8.0, 14.41], [3.97, 6.87, 16.18], [4.02, 9.17, 17.94], [-0.92, 3.96, 30.52], [0.58, 1.42, 30.5], [9.47, 1.42, 30.49], [7.99, 3.97, 30.75], [7.99, 0.55, 28.12], [0.6, 3.14, 28.14], [9.44, 3.15, 28.13], [10.96, 0.59, 28.11], [-0.92, 3.97, 25.7], [0.55, 1.44, 25.7], [9.48, 1.43, 25.7], [7.99, 3.98, 25.7], [7.99, 0.59, 23.33], [0.56, 3.12, 23.33], [9.46, 3.14, 23.31], [10.96, 0.57, 23.24], [-0.92, 3.96, 20.88], [0.56, 1.43, 20.82], [9.45, 1.44, 20.9], [7.99, 4.03, 20.91], [5.02, 3.96, 30.52], [6.52, 1.42, 30.5], [3.52, 1.42, 30.49], [2.05, 3.97, 30.75], [2.04, 0.55, 28.12], [6.54, 3.14, 28.14], [3.5, 3.15, 28.13], [5.02, 0.59, 28.11], [5.02, 3.97, 25.7], [6.5, 1.44, 25.7], [3.54, 1.43, 25.7], [2.05, 3.98, 25.7], [2.05, 0.59, 23.28], [6.52, 3.14, 23.31], [3.53, 3.11, 23.33], [5.02, 0.56, 23.23], [5.01, 3.97, 20.88], [6.52, 1.45, 20.89], [3.54, 1.43, 20.82], [2.05, 3.99, 20.95], [5.02, 9.11, 30.52], [6.52, 6.57, 30.5], [3.52, 6.57, 30.49], [2.05, 9.12, 30.75], [2.04, 5.7, 28.12], [6.54, 8.29, 28.14], [3.5, 8.3, 28.13], [5.02, 5.74, 28.11], [5.02, 9.12, 25.7], [6.5, 6.58, 25.7], [3.54, 6.58, 25.7], [2.05, 9.13, 25.7], [2.05, 5.73, 23.34], [6.52, 8.29, 23.28], [3.53, 8.3, 23.31], [5.03, 5.72, 23.27], [5.02, 9.12, 20.81], [6.49, 6.6, 20.82], [3.52, 6.58, 20.92], [2.04, 9.14, 20.91], [-0.92, 9.11, 30.52], [0.58, 6.57, 30.5], [-2.43, 6.57, 30.49], [-3.9, 9.12, 30.75], [7.99, 5.7, 28.12], [0.6, 8.29, 28.14], [-2.45, 8.3, 28.13], [-0.93, 5.74, 28.11], [-0.92, 9.12, 25.7], [0.55, 6.58, 25.7], [-2.41, 6.58, 25.7], [-3.9, 9.13, 25.7], [8.0, 5.76, 23.31], [0.57, 8.29, 23.31], [-2.42, 8.29, 23.29], [-0.93, 5.72, 23.26], [-0.93, 9.12, 20.8], [0.58, 6.58, 20.9], [-2.4, 6.6, 20.82], [-3.9, 9.15, 20.77]], "relaxed_positions_A": [[1.98, 1.14, 7.65], [5.94, 10.29, 9.4], [-0.0, 2.29, 11.15], [1.98, 1.19, 14.39], [11.87, 0.02, 16.07], [0.0, 2.25, 17.95], [-0.0, 4.57, 7.65], [9.91, 3.42, 9.4], [-1.99, 5.72, 11.15], [-0.01, 4.56, 14.46], [-1.99, 3.43, 16.21], [-1.99, 5.76, 17.94], [-1.99, 8.01, 7.65], [7.92, 6.86, 9.4], [-3.97, 9.15, 11.15], [-1.97, 7.99, 14.38], [7.93, 6.85, 16.11], [-3.96, 9.17, 17.75], [5.94, 1.14, 7.65], [-1.99, 10.29, 9.4], [3.96, 2.29, 11.15], [5.98, 1.17, 14.4], [3.98, 0.02, 16.06], [3.96, 2.24, 17.94], [3.96, 4.57, 7.65], [1.98, 3.42, 9.4], [1.98, 5.72, 11.15], [3.98, 4.57, 14.46], [1.99, 3.45, 16.19], [1.97, 5.77, 17.92], [1.98, 8.01, 7.65], [-0.0, 6.86, 9.4], [-0.0, 9.15, 11.15], [1.99, 8.01, 14.42], [-0.0, 6.88, 16.14], [-0.06, 9.17, 17.9], [9.91, 1.14, 7.65], [1.98, 10.29, 9.4], [7.92, 2.29, 11.15], [9.88, 1.17, 14.41], [1.97, 10.3, 16.16], [7.92, 2.25, 17.95], [7.92, 4.57, 7.65], [5.94, 3.42, 9.4], [5.94, 5.72, 11.15], [7.93, 4.54, 14.44], [5.95, 3.43, 16.2], [5.95, 5.76, 17.95], [5.94, 8.01, 7.65], [3.96, 6.86, 9.4], [3.96, 9.15, 11.15], [5.94, 8.0, 14.39], [3.96, 6.88, 16.15], [4.01, 9.17, 17.9], [-0.92, 3.98, 30.52], [0.58, 1.44, 30.5], [9.47, 1.44, 30.5], [8.0, 3.99, 30.76], [7.99, 0.57, 28.13], [0.6, 3.16, 28.14], [9.45, 3.16, 28.14], [10.97, 0.61, 28.12], [-0.92, 3.99, 25.71], [0.56, 1.45, 25.71], [9.49, 1.45, 25.71], [8.0, 4.0, 25.71], [7.99, 0.59, 23.34], [0.57, 3.1, 23.32], [9.47, 3.13, 23.32], [10.99, 0.55, 23.27], [-0.92, 3.96, 20.9], [0.56, 1.44, 20.83], [9.47, 1.45, 20.94], [7.99, 4.03, 20.96], [5.02, 3.98, 30.52], [6.53, 1.44, 30.5], [3.52, 1.44, 30.5], [2.05, 3.99, 30.76], [2.05, 0.57, 28.13], [6.55, 3.16, 28.14], [3.5, 3.16, 28.14], [5.02, 0.61, 28.12], [5.03, 3.99, 25.71], [6.5, 1.45, 25.71], [3.54, 1.45, 25.71], [2.05, 4.0, 25.71], [2.05, 0.58, 23.29], [6.52, 3.12, 23.31], [3.53, 3.1, 23.32], [5.02, 0.55, 23.25], [5.01, 3.96, 20.91], [6.52, 1.45, 20.9], [3.54, 1.44, 20.83], [2.04, 4.02, 20.96], [5.02, 9.13, 30.52], [6.53, 6.58, 30.5], [3.52, 6.59, 30.5], [2.05, 9.14, 30.76], [2.05, 5.72, 28.13], [6.55, 8.31, 28.14], [3.5, 8.31, 28.14], [5.02, 5.76, 28.12], [5.03, 9.14, 25.71], [6.5, 6.6, 25.71], [3.54, 6.6, 25.71], [2.05, 9.15, 25.71], [2.05, 5.73, 23.35], [6.52, 8.27, 23.29], [3.53, 8.29, 23.31], [5.05, 5.72, 23.3], [5.02, 9.11, 20.83], [6.5, 6.6, 20.83], [3.52, 6.59, 20.95], [2.04, 9.17, 20.93], [-0.92, 9.13, 30.52], [0.58, 6.58, 30.5], [-2.42, 6.59, 30.5], [-3.89, 9.14, 30.76], [7.99, 5.72, 28.13], [0.6, 8.31, 28.14], [-2.45, 8.31, 28.14], [-0.93, 5.76, 28.12], [-0.92, 9.14, 25.71], [0.56, 6.6, 25.71], [-2.4, 6.6, 25.71], [-3.89, 9.15, 25.71], [8.0, 5.76, 23.31], [0.56, 8.28, 23.31], [-2.42, 8.28, 23.27], [-0.93, 5.72, 23.29], [-0.94, 9.12, 20.8], [0.58, 6.6, 20.92], [-2.41, 6.61, 20.83], [-3.92, 9.17, 20.78]], "largest_force_eV_per_A": 0.032}, "notes_on_the_results": {"warnings": ["HfTe₂ has few states at its Fermi level, which its faces, strain or doping can therefore move, and it's calculated without spin–orbit coupling."]}, "run_times": ["structure search with the learned potential PET-MAD and D3 (134 atoms): 107 s on 16 vCPUs (AMD EPYC).", "r²SCAN+rVV10 relaxation of a slab in our DFT code, 3 runs (54 to 134 atoms): 30 to 290 s each on 16 vCPUs (AMD EPYC, Intel Xeon).", "r²SCAN+rVV10 single point of a slab in our DFT code (134 atoms): 331 s on 60 vCPUs (Intel Xeon).", "r²SCAN+rVV10 single point of a slab in our DFT code, 2 runs (54 to 80 atoms): 92 to 153 s each on 16 vCPUs (AMD EPYC)."]}